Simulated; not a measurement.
{"formula": "Ca3PaZr2P6", "space_group": "C2/m", "property": "relaxed structure and formation energy", "method": {"name": "r²SCAN", "program": "dft", "known_error": "On compounds of Pa to Cm in our tests, with or without rVV10, it missed over 50 measured formation enthalpies by 0.07 to 0.08 eV per atom and 147 volumes by 2.2% on average. Its competing phases and elements may have used any of our builds. Put on one zero, their energies agreed within 0.13 meV per atom in nine of ten, but about one magnetic run in fifty ended in another state."}, "notes": ["A learned potential took the relaxation's first steps, and DFT finished it. No distortion of lower symmetry was looked for, except any that an order of spins or orbitals brings, so the crystal may be unstable against one.", "The values with spin–orbit coupling rest on a further run, with no atom moved. All the others leave it out. With Pa to Cm we haven't tested the coupling's effect on the formation energy against measurement, and it can differ much between functionals and between programs.", "The hull is built from a list of measured and predicted phases of these elements, in the same method. Most of those were relaxed by a learned potential and then loosely by DFT, which in a few left the potential's cell as it was.", "In our tests the cohesive energies of 22 transition metals missed by 0.4 eV per atom on average, and a compound carries its elements' errors in proportion.", "In our tests the cohesive energies of Th to Cm missed by up to 1 eV per atom.", "The states at the Fermi level are averaged over about 0.1 eV.", "A label such as Ca1 counts that element's sites, in the structure's order.", "Our list of phases has no other structure of this formula, so none was compared.", "Few compounds of Pa have been made, so a missing competing phase is likelier than usual.", "Protactinium has no stable isotope, so this crystal is radioactive.", "DFT can miss strong correlation in the 5f bands of protactinium, so the real states at the Fermi level may be quite different."], "values": {"formation_energy_eV_per_atom": -1.492, "energy_above_hull_meV_per_atom": 3, "cohesive_energy_eV_per_atom": 5.19, "band_gap_eV": 0.0, "states_at_fermi_level_per_eV_per_atom": 0.3, "unenhanced_sommerfeld_coefficient_mJ_per_K2_per_mol_of_atoms": 0.72, "density_g_per_cm3": 4.52, "volume_Å3_per_atom": 22.04, "magnetic_order": "none", "formation_energy_with_spin_orbit_eV_per_atom": -1.498, "band_gap_with_spin_orbit_eV": 0.0, "states_at_fermi_level_with_spin_orbit_per_eV_per_atom": 0.31, "dimensions_of_bonding": 3, "is_polar": false, "nearest_neighbours_Å": {"Zr–P": 2.7, "Pa–P": 2.74, "Ca–P": 2.88}, "neighbours": {"Ca1": "6 P (2 at 2.88 and 4 at 2.91 Å) [CaP₆ octahedron, angles 85 to 95°]", "Ca2": "6 P (2 at 2.88 and 4 at 2.91 Å) [CaP₆ octahedron, angles 85 to 96°]", "Pa": "6 P at 2.74 Å [PaP₆ octahedron, angles 87 to 93°]", "Zr": "6 P at 2.70 Å [ZrP₆ octahedron]", "P1": "2 Zr at 2.70 Å, 1 Pa at 2.74 Å and 3 Ca (1 at 2.88 and 2 at 2.91 Å)", "P2": "2 Zr at 2.70 Å, 1 Pa at 2.74 Å and 3 Ca (1 at 2.88 and 2 at 2.91 Å)"}, "shortest_distances_of_other_pairs_Å": {"Ca–Ca": 3.91, "Zr–Zr": 3.92, "Pa–Zr": 3.92}, "lowest_mixture_of_other_formulas": [{"formula": "Ca2PaP3", "space_group": "C2/m", "share_of_atoms": 0.5, "formation_energy_eV_per_atom": -1.483, "structure_is_from": "Alexandria"}, {"formula": "CaZrP2", "space_group": "R-3m", "share_of_atoms": 0.333, "formation_energy_eV_per_atom": -1.482, "structure_is_from": "Alexandria"}, {"formula": "ZrP", "space_group": "P6_3/mmc", "share_of_atoms": 0.167, "formation_energy_eV_per_atom": -1.557, "structure_is_from": "the Materials Project"}], "energy_above_that_mixture_meV_per_atom": 3}, "structure": {"cell": {"a": 6.796, "b": 11.77, "c": 6.991, "beta": 108.93}, "sites": [["Ca", "2a", 0, 0, 0], ["Ca", "4g", 0, 0.3341, 0], ["Pa", "2d", 0, 0.5, 0.5], ["Zr", "4h", 0, 0.1666, 0.5], ["P", "4i", 0.237, 0, 0.7258], ["P", "8j", 0.2446, 0.3308, 0.7264]], "relaxed_in": "r²SCAN", "before_relaxation": {"source": "a calculated one from the Alexandria database", "space_group": "C2/m", "cell": {"a": 6.794, "b": 11.765, "c": 6.998, "beta": 108.91}, "sites": [["Ca", "2a", 0, 0, 0], ["Ca", "4g", 0, 0.3341, 0], ["Pa", "2d", 0, 0.5, 0.5], ["Zr", "4h", 0, 0.1666, 0.5], ["P", "4i", 0.2376, 0, 0.7262], ["P", "8j", 0.2445, 0.331, 0.7268]]}}, "notes_on_the_results": {"notes": ["Through its 6 P, each Ca shares edges with 6 Ca, 2 Pa and 4 Zr, and corners with 2 Pa and 4 Zr. Through its 6 P, Pa shares edges with 6 Ca and 6 Zr, and corners with 6 Ca. Through its 6 P, Zr shares edges with 6 Ca, 3 Pa and 3 Zr, and corners with 6 Ca.", "The formation energy is relative to fcc Ca, tetragonal Pa, ω-Zr (lower in r²SCAN than its usual form) and black P (measured enthalpies usually start from red P or else from white P, which lies higher).", "No lower state came from starting with parallel or opposed spins."]}, "run_times": {"relaxation_and_ground_state": ["The learned potential PET-MAD, first guess at the structure, which DFT may not use (12 atoms): 14 s on 4 vCPUs (AMD EPYC).", "r²SCAN single point, 6 runs (12 atoms): from 15 s (135 k-points, light settings) to 31 s (36 k-points, spin-polarised) on 4 vCPUs (Intel Xeon), summing to 2.0 min.", "r²SCAN single point, 7 runs: from 12 s (12 atoms, 360 k-points) to 50 s (24 atoms, 81 k-points, spin-polarised, light settings) on 16 vCPUs (Intel Xeon), summing to 3.4 min.", "r²SCAN relaxation (12 atoms, 160 k-points, 5 steps): 20 s on 16 vCPUs (Intel Xeon).", "r²SCAN single point with band energies (12 atoms, 192 k-points, bands at 244 k-points): 30 s on 16 vCPUs (Intel Xeon).", "r²SCAN single point with density of states (12 atoms, 84 k-points, 672-point k-mesh for the density of states): 15 s on 16 vCPUs (Intel Xeon).", "r²SCAN+SOC single point with density of states (12 atoms, 84 k-points, 672-point k-mesh for the density of states): 28 s on 16 vCPUs (AMD EPYC).", "Together these used 88 vCPU-minutes."]}}